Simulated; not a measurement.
{"series": "Crystals of M(C9H20N3)2Cl2 (C9H20N3 is CCN=C([N-]C(C)(C)C)N(C)C)", "what_changes": "the metal M, or the crystal's form", "about": "These values are gathered from the members' own records, and the series may have further members that aren't given here. A pair of members is compared in the methods that have both. The methods disagree on it if two put it in opposite orders, each by more than any stated margin, and it's otherwise too close to tell if one is within that margin. Signs are counted likewise. A percentage is null where the mean size is within the margin. Agreement between methods doesn't show that they're right.", "quantities": [{"quantity": "the static energy of sublimation, in kJ/mol", "methods_and_checks": ["Plane-wave PAW DFT in VASP 6.6.1, at 520 eV, without spin–orbit coupling. rev-vdW-DF2 relaxed the crystal, with its cell and in its starting symmetry unless a mode at Γ proved clearly unstable, and the free molecule. r²SCAN-D4, r²SCAN+rVV10 and, in all but the dearest crystals, PBE0-D4 are single points on those structures. The compound is taken to stay this crystal and to evaporate whole: melting, other crystal forms, the loss of a ligand and decomposition weren't calculated, so a value doesn't show that it can be sublimed. In a check against measurements, rev-vdW-DF2 met our marks for enthalpies and temperatures, but missed our mark for changes between like compounds. They're mostly halides, carbonyls, cyclopentadienyls and β-diketonates, with no amide or alkoxide. Some vibrations, single points and gases' shapes were redone after its first scores. On 69 measured crystals the enthalpy's mean error was 13% in rev-vdW-DF2, 13% in r²SCAN-D4, 19% in r²SCAN+rVV10 and 11% in PBE0-D4, with biases of +8%, +3%, +17% and +3%. Part of that is the measurements', as two of one compound differ by 13% on average, in the 39 that have several. In rev-vdW-DF2 the change between 92 like pairs was off by 14 kJ/mol (81% of its mean size), with the right sign in 40 of the 53 changes of 10 kJ/mol or more. On 29, the kelvins at which a measured pressure is reached were off by 8%, 12%, 8% and 12%, in that order of methods, and the pressures by a mean 1.0, 1.6, 1.0 and 1.7 powers of ten. For the 16 metal-organics, hypothetical packings included, log10 of the calculated pressure over the measured one averaged +1.2, +1.9, +0.1 and +2.4, and 9 M(acac)3's entropies of sublimation were 12 to 20% too high, which r²SCAN+rVV10's high enthalpies offset. Hypothetical packings were off by 24% in 25 enthalpies and 15% in 6 temperatures, in rev-vdW-DF2. The worst temperature, ZrBr4's, was off by -44%."], "members": [{"member": "Ti(C9H20N3)2Cl2 in P2_1/c, hypothetical, packed as its analogue in COD 4079686", "rev-vdW-DF2": 163.4, "r²SCAN-D4": 146.4, "r²SCAN+rVV10": 171.8, "PBE0-D4": 135.5}, {"member": "Zr(C9H20N3)2Cl2 in P2_1/c, COD 4079686", "rev-vdW-DF2": 161.3, "r²SCAN-D4": 142.6, "r²SCAN+rVV10": 168.8, "PBE0-D4": 133.3}, {"member": "Hf(C9H20N3)2Cl2 in P2_1/c, hypothetical, packed as its analogue in COD 4079686", "rev-vdW-DF2": 162.8, "r²SCAN-D4": 143.8, "r²SCAN+rVV10": 170.5, "PBE0-D4": 134.4}], "agreement": {"margin": 2.0, "all methods": {"on_each_member's_sign": {"agree": 3, "disagree": 0}, "on_each_pair's_order": {"agree": 1, "disagree": 0, "too_close_to_tell": 2}}, "r²SCAN-D4 against rev-vdW-DF2": {"on_each_member's_sign": {"agree": 3, "disagree": 0}, "on_each_pair's_order": {"agree": 1, "disagree": 0, "too_close_to_tell": 2}, "mean_difference": -18.2, "mean_absolute_difference_as_percent_of_the_mean_size": 11.2, "mean_absolute_difference_in_changes_between_members_as_percent_of_their_mean_size": null}, "r²SCAN+rVV10 against rev-vdW-DF2": {"on_each_member's_sign": {"agree": 3, "disagree": 0}, "on_each_pair's_order": {"agree": 1, "disagree": 0, "too_close_to_tell": 2}, "mean_difference": 7.87, "mean_absolute_difference_as_percent_of_the_mean_size": 4.8, "mean_absolute_difference_in_changes_between_members_as_percent_of_their_mean_size": null}, "PBE0-D4 against rev-vdW-DF2": {"on_each_member's_sign": {"agree": 3, "disagree": 0}, "on_each_pair's_order": {"agree": 1, "disagree": 0, "too_close_to_tell": 2}, "mean_difference": -28.1, "mean_absolute_difference_as_percent_of_the_mean_size": 17.3, "mean_absolute_difference_in_changes_between_members_as_percent_of_their_mean_size": null}}}]}